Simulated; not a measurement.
{"series": "addition to dangling bonds, as the reaction changes (crystal: 4H-SiC; face: (11-20); cover of the other sites: H; at two top atoms that face each other across a trough (bare Si and bare C))", "what_changes": "the reaction", "about": "These values are gathered from the members' own records, and the series may have further members that aren't given here. A pair of members is compared in the methods that have both. The methods disagree on it if two put it in opposite orders, each by more than any stated margin, and it's otherwise too close to tell if one is within that margin. Signs are counted likewise. A percentage is null where the mean size is within the margin. Agreement between methods doesn't show that they're right.", "quantities": [{"quantity": "the reaction energy, in eV", "methods_and_checks": ["Plane-wave PAW DFT on slabs in the DFT code, with no zero-point terms. A learned potential proposed the structures, r²SCAN+rVV10 converged them, and any other method is a single point on those. This sort of step missed our check against measurements. Against the measured activation energy of acetylene's sticking on Si(001), with zero-point terms added and the lowest of our mechanisms, r²SCAN+rVV10 was 0.50 eV too low (311% of its size). On the same structures the error was 0.48 eV (302%) in HSE06-D3(BJ), 0.41 eV (255%) in rev-vdW-DF2, 0.01 eV (6%) in RPBE. An apparent activation energy of sticking is only a rough measure of the saddle's energy from the gas. RPBE has no dispersion term, so can put a state that dispersion binds, as it does a large adsorbed molecule, far too high. The methods' agreement is therefore also counted without it."], "members": [{"member": "C₂H₂(g) → C₂H₂*", "r²SCAN+rVV10": -4.84, "HSE06-D3(BJ)": -5.11, "rev-vdW-DF2": -4.6, "RPBE": -3.88}, {"member": "C₂H₄(g) → C₂H₄*", "r²SCAN+rVV10": -3.69, "HSE06-D3(BJ)": -3.97, "rev-vdW-DF2": -3.45, "RPBE": -2.61}, {"member": "N₂(g) → N₂*", "r²SCAN+rVV10": -0.58, "HSE06-D3(BJ)": -0.62, "rev-vdW-DF2": -0.57, "RPBE": 0.08}], "agreement": {"margin": 0.03, "all methods but RPBE": {"on_each_member's_sign": {"agree": 3, "disagree": 0}, "on_each_pair's_order": {"agree": 3, "disagree": 0}}, "all methods": {"on_each_member's_sign": {"agree": 2, "disagree": 1}, "on_each_pair's_order": {"agree": 3, "disagree": 0}}, "HSE06-D3(BJ) against r²SCAN+rVV10": {"on_each_member's_sign": {"agree": 3, "disagree": 0}, "on_each_pair's_order": {"agree": 3, "disagree": 0}, "mean_difference": -0.197, "mean_absolute_difference_as_percent_of_the_mean_size": 6.5, "mean_absolute_difference_in_changes_between_members_as_percent_of_their_mean_size": 5.6}, "rev-vdW-DF2 against r²SCAN+rVV10": {"on_each_member's_sign": {"agree": 3, "disagree": 0}, "on_each_pair's_order": {"agree": 3, "disagree": 0}, "mean_difference": 0.163, "mean_absolute_difference_as_percent_of_the_mean_size": 5.4, "mean_absolute_difference_in_changes_between_members_as_percent_of_their_mean_size": 5.4}, "RPBE against r²SCAN+rVV10": {"on_each_member's_sign": {"agree": 2, "disagree": 1}, "on_each_pair's_order": {"agree": 3, "disagree": 0}, "mean_difference": 0.9, "mean_absolute_difference_as_percent_of_the_mean_size": 29.6, "mean_absolute_difference_in_changes_between_members_as_percent_of_their_mean_size": 9.9}}}]}